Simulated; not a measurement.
{"formula": "K2Nd2PaSe6", "space_group": "C2/m", "property": "electric field gradients and quadrupole couplings", "method": {"name": "r²SCAN+rVV10", "program": "our DFT code", "known_error": "In our tests on 74 crystals, none a known magnet or with a U, 83 quadrupole couplings lay typically 10% from the measured ones, but small ones can be far off, and in four salts with nearly degenerate d orbitals Fe's Mössbauer splittings were mostly 1.6 to 3 times too large."}, "notes": ["The gradients are for atoms at rest. Vzz is the tensor's principal value of largest size. A coupling is the size of eQVzz/h, for the isotope's tabulated quadrupole moment Q (Stone, IAEA, INDC(NDS)-0833, 2021). A site's number counts its element's sites in the structure's order.", "Spin–orbit coupling is left out, which can move the gradients at and beside Pa. In our tests it moved some heavy elements' by next to nothing, and Bi's in Bi₂Se₃ by over half.", "The gradients are those of the magnetic state, whose order, uneven filling of the orbitals or slight distortion can give a site a gradient or an asymmetry that the structure's symmetry forbids. Where it makes a site's atoms differ, the largest is given. An NQR line leaves out the hyperfine field of that order, which would split it.", "Any hyperfine field from the 4f moments of Nd is left out.", "The remaining notes are on the crystal's structure and ground state.", "Few compounds of Pa have been made, so a missing competing phase is likelier than usual.", "Nd is calculated as trivalent, with its 4f electrons held in the core, so their moment and levels are left out. Its PAW file is pslibrary's, regenerated with an added f projector that was set by agreement with VASP.", "A partly filled 5f shell has several states in r²SCAN, and a calculation can end in one that is up to 0.1 eV per atom above the lowest, with another gap and another ranking of the magnetic orders.", "r²SCAN puts the filled 5f levels of protactinium too high and the empty ones too low, so the real gap may be much wider than r²SCAN's.", "The ground state's values with spin–orbit coupling are our DFT code's without it, plus the changes that VASP finds in r²SCAN, since our DFT code can't add it with our PAW files that hold 4f electrons in the core.", "r²SCAN+rVV10 can choose the wrong magnetic order, or give one to a crystal that really has none."], "caution": "Some of these results are doubtful; see the notes after them.", "structure": {"cell": {"a": 7.398, "b": 12.747, "c": 8.037, "beta": 108.1}, "sites": [["K", "4g", 0, 0.1692, 0], ["Nd", "4h", 0, 0.334, 0.5], ["Pa", "2c", 0, 0, 0.5], ["Se", "4i", 0.2515, 0, 0.2913], ["Se", "8j", 0.2323, 0.1624, 0.7091]], "relaxed_in": "r²SCAN+rVV10", "starting_structure": "a calculated one from the Alexandria database"}, "values": {"sites": {"K": {"Vzz_1e21_V_per_m2": -1.04, "asymmetry": 0.13, "Vzz_axis": "at 50° to its shortest bond (to Se)", "isotope": "39K", "quadrupole_coupling_size_MHz": 1.51, "highest_NQR_line_MHz": 0.757}, "Nd": {"Vzz_1e21_V_per_m2": null}, "Pa": {"Vzz_1e21_V_per_m2": null}, "Se1": {"Vzz_1e21_V_per_m2": -2.43, "asymmetry": 0.03}, "Se2": {"Vzz_1e21_V_per_m2": -1.2, "asymmetry": 0.97}}}, "ground_state": {"method": "r²SCAN+rVV10", "program": "our DFT code", "energy_above_hull_meV_per_atom": 23, "magnetic_order_without_4f_moments": "ferromagnetic", "kind_of_order_is_decided_in_this_method": false}, "notes_on_the_results": {"notes": ["In 10²¹ V/m², Vzz comes out as +3.86 (asymmetry 0.16) at Nd. That isn't given as a value, since the 4f electrons are frozen as a round shell, which leaves out their own gradient.", "In 10²¹ V/m², Vzz comes out as +6.81 (asymmetry 0.51) at Pa. That isn't given as a value, since the f shell may be partly filled, and this calculation can't be relied on for which of its orbitals are filled.", "Where the asymmetry is near 1, Vzz's sign and axis say little.", "The remaining notes are on the crystal's structure and ground state.", "The ground state's moments on protactinium are the spins alone, without the orbital moments that spin–orbit coupling brings. The real moments on protactinium, and their order, may be quite different, or they may vanish.", "The magnetic order is undecided, since the lowest states are too close to rank with confidence."]}, "run_times": {"this_property": ["Our DFT code, r²SCAN+rVV10 single point with electric field gradients (11 atoms, 108 k-points, spin-polarised): 41 s on 16 vCPUs (Intel Xeon)."]}}